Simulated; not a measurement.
{"formula": "C8H14O12Sr2", "space_group": "P2_1/c", "property": "large polarons", "method": {"name": "r²SCAN+rVV10, by Fröhlich's model and Feynman's solution of it, from the band masses, the Born charges and the vibrations at Γ, with the response to a field in r²SCAN", "program": "dft", "known_error": "In our tests on six simple semiconductors and halides, the electrons' coupling lay within 20% of the value that follows from measurements in five (listed by Devreese, arXiv:cond-mat/0004497) and was half of it in CuCl (whose measured phonon we took from memory), and holes, edges of d or f bands and compounds of Pb, Bi or Po weren't tested."}, "notes": ["Masses are in electron masses, at the polar phonons' energy from each band edge, and α is the Fröhlich coupling. The model leaves out short-range forces, which can trap a carrier whatever its α.", "Here k is in the reciprocal vectors of the cell that is given.", "The remaining notes are on the crystal's structure and ground state.", "The gap in r²SCAN+rVV10 is typically 20 to 30% too narrow, by our tests."], "structure": {"cell": {"a": 8.65, "b": 7.818, "c": 12.56, "beta": 127.55}, "sites": [["Sr", "4e", 0.1131, 0.0436, 0.3925], ["H", "4e", 0.0179, 0.573, 0.6196], ["H", "4e", 0.302, 0.6285, 0.609], ["H", "4e", 0.2901, 0.673, 0.3041], ["H", "4e", 0.3349, 0.0933, 0.1156], ["H", "4e", 0.3234, 0.5457, 0.2232], ["H", "4e", 0.3438, 0.1206, 0.8908], ["H", "4e", 0.4785, 0.2355, 0.5005], ["C", "4e", 0.0251, 0.1967, 0.0991], ["C", "4e", 0.0628, 0.016, 0.076], ["C", "4e", 0.2807, 0.5086, 0.6444], ["C", "4e", 0.4096, 0.5274, 0.7963], ["O", "4e", 0.015, 0.7208, 0.3208], ["O", "4e", 0.0305, 0.1835, 0.5342], ["O", "4e", 0.265, 0.5559, 0.2706], ["O", "4e", 0.3367, 0.5959, 0.848], ["O", "4e", 0.3481, 0.2161, 0.9427], ["O", "4e", 0.4145, 0.5179, 0.137]], "relaxed_in": "r²SCAN+rVV10", "starting_structure": "a measured one from the Crystallography Open Database"}, "values": {"electron_frohlich_coupling": 7.96, "electron_polaron_binding_meV": null, "electron_polaron_mass_m_e": null, "hole_frohlich_coupling": 10.5, "hole_polaron_binding_meV": null, "hole_polaron_mass_m_e": null, "mean_longitudinal_polar_phonon_meV": 48}, "ground_state": {"method": "r²SCAN+rVV10", "program": "dft", "energy_above_hull_meV_per_atom": 71, "magnetic_order": "none"}, "notes_on_the_results": {"notes": ["ε∞ is 2.50 and ε₀ is 5.09, and 1/ε∞ − 1/ε₀, as a mean over directions, is 0.203. The longitudinal polar modes that screen most lie between 17 and 198 meV. One mean stands for them only roughly.", "Electrons, at the zone-boundary point k = (0.5, 0, 0): the conductivity mass is 4.4, and α uses ⟨√m⟩² = 4.5. Summed over the polar modes, α is 7.96, and with a mean phonon of 48 meV the length √(ħ/2mω) is 4.2 Å. The polaron is bound by 463 meV, and its mass is 170. With the band's anisotropy, the coupling adds to the polaron's mass, to first order, as α = 8.99 would in a round band. By direction and band, the masses run from about 2.5 to 11 or more, so one mass stands for them only roughly. The polaron's binding and mass count as no value, since so strongly coupled a carrier may well trap itself and hop, which a large polaron's model doesn't describe.", "Holes, at the zone-boundary point k = (0, 0.5, 0.5): the conductivity mass is 9.7, and α uses ⟨√m⟩² = 7.9, over 2 bands. Summed over the polar modes, α is 10.48, and with a mean phonon of 48 meV the length √(ħ/2mω) is 3.2 Å. The polaron is bound by 697 meV, and its mass is 1800. With the band's anisotropy, the coupling adds to the polaron's mass, to first order, as α = 12.21 would in a round band. The bands' mixing, which is left out, would make the polaron heavier. By direction and band, the masses run from about 2.7 to 29 or more, so one mass stands for them only roughly. The polaron's binding and mass count as no value, since so strongly coupled a carrier may well trap itself and hop, which a large polaron's model doesn't describe. Many carriers would lie further from the edge than the band was followed, so the conductivity mass and the polaron's mass are rough. At the zone-boundary point k = (0.5, 0, 0) the valence bands are within 0.03 eV of this edge, which a parabola with that conductivity mass wouldn't be, so the holes' values are rough.", "Each band within 0.12 eV of an edge is calculated out to 0.4 Å⁻¹ from it, and interpolated smoothly between the calculated directions. The conductivity mass is from the carriers' mean squared speed in those bands, by Boltzmann's weights. Their kT is set to two fifths of the phonons' energy, so that a parabolic band's current would be carried at that energy.", "For the coupling and the range of masses, a band is taken as a parabola in each direction, which understates α and the polaron's mass where it flattens further out. Where it doesn't reach the phonons' energy, the parabola is fitted where it comes nearest to that, and is rough. In the coupling, a split-off band counts by its Boltzmann factor at 300 K, or is left out if it's over 0.04 eV away and flat in some direction. A polaron's mass is the conductivity mass times the factor that Feynman's whole solution gives for the ellipsoid that best fits its band."]}, "run_times": {"this_property": ["r²SCAN+rVV10 finite-difference Γ-point phonons with their ground state (72 atoms, 18 k-points): 23 min on 16 vCPUs (AMD EPYC).", "r²SCAN DFPT permittivity and Born charges with their ground state (72 atoms, 18 k-points, further k-points of its own for the field's response): 36 s on 16 vCPUs (AMD EPYC).", "r²SCAN+rVV10 single point with band energies, 2 runs (72 atoms, 18 k-points, bands at 105 k-points): 48 s each on 16 vCPUs (AMD EPYC).", "Together these used 6.6 vCPU-hours."]}}